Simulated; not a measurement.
{"material": "amorphous Nb₂Zr₂O₉ on 4H-SiC", "family": "amorphous insulators on GaN and silicon carbide", "design": {"channel": "4H-SiC", "host": "Zr", "guest": "Nb", "share": 0.5, "nitrogen": 0}, "what": "one periodic stack of amorphous Nb₂Zr₂O₉ and 4H-SiC(0001), with two interfaces", "formula": "Nb14Zr14C120H24O75Si120", "method": "Quenched from the melt with the learned potential PET-MAD, and partly relaxed in r²SCAN with the channel's inner planes held. The barriers use this stack's line-up, HSE06 edges for the channel, and dielectric-dependent PBE0 edges for the vibrating glass. The channel is two mirrored halves, whose backs are capped with hydrogen and face each other across a gap.", "check_against_measurements": {"summary": "Barriers for holes were compared with 18 photoemission values from three groups, mostly of simple oxides on GaN. A change of insulator within one group's values was 0.63 eV off, against 1.03 eV for predicting no change, but among the metal oxides alone it was hardly better than predicting no change. Barriers for electrons failed the same check (1.6 eV off, no better than no change), and oxynitrides, the interface's own dipole and the other properties are unchecked.", "properties": {"barrier for holes": {"bar": "missed, with an error in a change of 0.63 eV, where 0.5 was allowed and predicting no change gives 1.03", "least_change_taken_as_resolved": "0.65 eV"}}, "failed": {"barrier for electrons": "an error in a change of 1.63 eV, against a bar of 0.50 and 1.60 for predicting no change"}}, "known_limit": "Against 12 measured cases on GaN and SiC, ten of this method's conduction edges were within about 0.8 eV, as often high as low. MgO's was about 3 eV too low, and that of an oxide of Al and Ti 1.5 eV too high. So a change in the barrier for electrons between insulators was no better than predicting none.", "caveats": ["By our own rule, a cell is partly crystallised if its cations' strongest Bragg peak is over half a perfect crystal's. Glassy ones have 0.15 to 0.4 of it, and some lie between.", "The hybrid's gaps of these glasses can miss those of real films by about 2 eV either way. Silica's is 9.9 eV against a measured 8.9 (Afanas'ev and Stesmans, 2000), and MgO's barriers on GaN are 2.3 eV for holes and 0.1 for electrons, against a measured 1.2 and 2.8 (Supardan and colleagues, 2019)."], "quench_ps": 13.8, "partly_crystallised": false, "strongest_bragg_peak_of_the_cations": 0.285, "barriers_ev": {"electrons": -0.272, "holes": 2.478}, "r2scan_gap_at_one_k_point_ev": 1.82, "largest_force_left_ev_angstrom": 0.328, "structure_from_learned_potential": {"lattice_angstrom": [[9.228, 5.328, 0.0], [-9.228, 5.328, 0.0], [0.0, 0.0, 46.959]], "sites_fractional": [["Si", 0.0019, 0.5041, 0.5838], ["Si", 0.1685, 0.8375, 0.5841], ["Si", 0.998, 0.002, 0.5841], ["Si", 0.1661, 0.3346, 0.5843], ["Si", 0.3362, 0.6732, 0.5851], ["Si", 0.3342, 0.1734, 0.5845], ["Si", 0.5003, 0.5032, 0.5844], ["Si", 0.6666, 0.836, 0.5841], ["Si", 0.5007, 0.0029, 0.5827], ["Si", 0.6675, 0.3378, 0.5847], ["Si", 0.8337, 0.6709, 0.5829], ["Si", 0.8341, 0.1707, 0.5839], ["C", 0.1689, 0.6706, 0.5709], ["C", 0.3336, 0.0049, 0.5706], ["C", 0.166, 0.1686, 0.5704], ["C", 0.3328, 0.5034, 0.5714], ["C", 0.5005, 0.8359, 0.5699], ["C", 0.5016, 0.3375, 0.5707], ["C", 0.6663, 0.6688, 0.5703], ["C", 0.8325, 0.0026, 0.5703], ["C", 0.6673, 0.1709, 0.5709], ["C", 0.8344, 0.503, 0.5702], ["C", 0.0017, 0.8371, 0.5708], ["C", 0.0015, 0.3372, 0.5706], ["Si", 0.1672, 0.6673, 0.5304], ["Si", 0.333, 0.0009, 0.5302], ["Si", 0.1664, 0.167, 0.5303], ["Si", 0.333, 0.5007, 0.5306], ["Si", 0.5, 0.8334, 0.53], ["Si", 0.5004, 0.3342, 0.5304], ["Si", 0.6663, 0.6667, 0.5302], ["Si", 0.833, 0.0004, 0.5303], ["Si", 0.6669, 0.1676, 0.5303], ["Si", 0.8333, 0.5002, 0.5302], ["Si", 0.0005, 0.8341, 0.5303], ["Si", 0.0005, 0.334, 0.5303], ["C", 0.1667, 0.5, 0.5167], ["C", 0.3333, 0.8333, 0.5167], ["C", 0.1667, 1.0, 0.5167], ["C", 0.3333, 0.3333, 0.5167], ["C", 0.5, 0.6667, 0.5167], ["C", 0.5, 0.1667, 0.5167], ["C", 0.6667, 0.5, 0.5167], ["C", 0.8333, 0.8333, 0.5167], ["C", 0.6667, 1.0, 0.5167], ["C", 0.8333, 0.3333, 0.5167], ["C", 0.0, 0.6667, 0.5167], ["C", 0.0, 0.1667, 0.5167], ["Si", 0.1667, 0.5, 0.4763], ["Si", 0.3333, 0.8333, 0.4763], ["Si", 0.1667, 1.0, 0.4763], ["Si", 0.3333, 0.3333, 0.4763], ["Si", 0.5, 0.6667, 0.4763], ["Si", 0.5, 0.1667, 0.4763], ["Si", 0.6667, 0.5, 0.4763], ["Si", 0.8333, 0.8333, 0.4763], ["Si", 0.6667, 1.0, 0.4763], ["Si", 0.8333, 0.3333, 0.4763], ["Si", 0.0, 0.6667, 0.4763], ["Si", 0.0, 0.1667, 0.4763], ["C", 0.1667, 0.6667, 0.4629], ["C", 0.3333, 0.0, 0.4629], ["C", 0.1667, 0.1667, 0.4629], ["C", 0.3333, 0.5, 0.4629], ["C", 0.5, 0.8333, 0.4629], ["C", 0.5, 0.3333, 0.4629], ["C", 0.6667, 0.6667, 0.4629], ["C", 0.8333, 0.0, 0.4629], ["C", 0.6667, 0.1667, 0.4629], ["C", 0.8333, 0.5, 0.4629], ["C", 0.0, 0.8333, 0.4629], ["C", 0.0, 0.3333, 0.4629], ["Si", 0.1667, 0.6667, 0.4227], ["Si", 0.3333, 0.0, 0.4227], ["Si", 0.1667, 0.1667, 0.4227], ["Si", 0.3333, 0.5, 0.4227], ["Si", 0.5, 0.8333, 0.4227], ["Si", 0.5, 0.3333, 0.4227], ["Si", 0.6667, 0.6667, 0.4227], ["Si", 0.8333, 0.0, 0.4227], ["Si", 0.6667, 0.1667, 0.4227], ["Si", 0.8333, 0.5, 0.4227], ["Si", 0.0, 0.8333, 0.4227], ["Si", 0.0, 0.3333, 0.4227], ["C", 1.0, 0.5, 0.4094], ["C", 0.1667, 0.8333, 0.4094], ["C", 0.0, 0.0, 0.4094], ["C", 0.1667, 0.3333, 0.4094], ["C", 0.3333, 0.6667, 0.4094], ["C", 0.3333, 0.1667, 0.4094], ["C", 0.5, 0.5, 0.4094], ["C", 0.6667, 0.8333, 0.4094], ["C", 0.5, 1.0, 0.4094], ["C", 0.6667, 0.3333, 0.4094], ["C", 0.8333, 0.6667, 0.4094], ["C", 0.8333, 0.1667, 0.4094], ["Si", 1.0, 0.5, 0.3691], ["Si", 0.1667, 0.8333, 0.3691], ["Si", 0.0, 0.0, 0.3691], ["Si", 0.1667, 0.3333, 0.3691], ["Si", 0.3333, 0.6667, 0.3691], ["Si", 0.3333, 0.1667, 0.3691], ["Si", 0.5, 0.5, 0.3691], ["Si", 0.6667, 0.8333, 0.3691], ["Si", 0.5, 1.0, 0.3691], ["Si", 0.6667, 0.3333, 0.3691], ["Si", 0.8333, 0.6667, 0.3691], ["Si", 0.8333, 0.1667, 0.3691], ["C", 0.1667, 0.6667, 0.3557], ["C", 0.3333, 0.0, 0.3557], ["C", 0.1667, 0.1667, 0.3557], ["C", 0.3333, 0.5, 0.3557], ["C", 0.5, 0.8333, 0.3557], ["C", 0.5, 0.3333, 0.3557], ["C", 0.6667, 0.6667, 0.3557], ["C", 0.8333, 0.0, 0.3557], ["C", 0.6667, 0.1667, 0.3557], ["C", 0.8333, 0.5, 0.3557], ["C", 0.0, 0.8333, 0.3557], ["C", 0.0, 0.3333, 0.3557], ["H", 0.1667, 0.6667, 0.3329], ["H", 0.3333, 0.0, 0.3329], ["H", 0.1667, 0.1667, 0.3329], ["H", 0.3333, 0.5, 0.3329], ["H", 0.5, 0.8333, 0.3329], ["H", 0.5, 0.3333, 0.3329], ["H", 0.6667, 0.6667, 0.3329], ["H", 0.8333, 0.0, 0.3329], ["H", 0.6667, 0.1667, 0.3329], ["H", 0.8333, 0.5, 0.3329], ["H", 0.0, 0.8333, 0.3329], ["H", 0.0, 0.3333, 0.3329], ["Si", 0.999, 0.5014, 0.0001], ["Si", 0.1668, 0.8344, 0.0017], ["Si", 0.0054, 0.0029, 0.9985], ["Si", 0.1677, 0.342, 0.9983], ["Si", 0.336, 0.6714, 0.0006], ["Si", 0.3363, 0.1716, 0.0009], ["Si", 0.5017, 0.5061, 0.0], ["Si", 0.6687, 0.8384, 0.0003], ["Si", 0.5, 0.0042, 0.0003], ["Si", 0.6645, 0.3369, 0.9992], ["Si", 0.8341, 0.6694, 0.9999], ["Si", 0.832, 0.167, 0.9985], ["C", 0.1671, 0.6674, 0.0139], ["C", 0.3341, 0.0029, 0.0139], ["C", 0.1681, 0.1727, 0.012], ["C", 0.3348, 0.504, 0.0132], ["C", 0.5014, 0.8379, 0.0135], ["C", 0.501, 0.3387, 0.0137], ["C", 0.6683, 0.6713, 0.0134], ["C", 0.8378, 0.0033, 0.0125], ["C", 0.6671, 0.1706, 0.0129], ["C", 0.8328, 0.5017, 0.0128], ["C", 0.9999, 0.8355, 0.0136], ["C", 0.9985, 0.3339, 0.0126], ["Si", 0.1666, 0.6664, 0.0538], ["Si", 0.3338, 0.0006, 0.0539], ["Si", 0.1665, 0.168, 0.0529], ["Si", 0.3334, 0.5003, 0.0534], ["Si", 0.5002, 0.8341, 0.0537], ["Si", 0.5003, 0.3344, 0.0536], ["Si", 0.667, 0.6676, 0.0535], ["Si", 0.8346, 0.0007, 0.0531], ["Si", 0.667, 0.1677, 0.0532], ["Si", 0.8331, 0.5, 0.0533], ["Si", 0.9995, 0.8338, 0.0536], ["Si", 0.9995, 0.333, 0.0531], ["C", 0.1667, 0.5, 0.0669], ["C", 0.3333, 0.8333, 0.0669], ["C", 0.1667, 1.0, 0.0669], ["C", 0.3333, 0.3333, 0.0669], ["C", 0.5, 0.6667, 0.0669], ["C", 0.5, 0.1667, 0.0669], ["C", 0.6667, 0.5, 0.0669], ["C", 0.8333, 0.8333, 0.0669], ["C", 0.6667, 1.0, 0.0669], ["C", 0.8333, 0.3333, 0.0669], ["C", 0.0, 0.6667, 0.0669], ["C", 0.0, 0.1667, 0.0669], ["Si", 0.1667, 0.5, 0.1072], ["Si", 0.3333, 0.8333, 0.1072], ["Si", 0.1667, 1.0, 0.1072], ["Si", 0.3333, 0.3333, 0.1072], ["Si", 0.5, 0.6667, 0.1072], ["Si", 0.5, 0.1667, 0.1072], ["Si", 0.6667, 0.5, 0.1072], ["Si", 0.8333, 0.8333, 0.1072], ["Si", 0.6667, 1.0, 0.1072], ["Si", 0.8333, 0.3333, 0.1072], ["Si", 0.0, 0.6667, 0.1072], ["Si", 0.0, 0.1667, 0.1072], ["C", 0.1667, 0.6667, 0.1207], ["C", 0.3333, 0.0, 0.1207], ["C", 0.1667, 0.1667, 0.1207], ["C", 0.3333, 0.5, 0.1207], ["C", 0.5, 0.8333, 0.1207], ["C", 0.5, 0.3333, 0.1207], ["C", 0.6667, 0.6667, 0.1207], ["C", 0.8333, 0.0, 0.1207], ["C", 0.6667, 0.1667, 0.1207], ["C", 0.8333, 0.5, 0.1207], ["C", 0.0, 0.8333, 0.1207], ["C", 0.0, 0.3333, 0.1207], ["Si", 0.1667, 0.6667, 0.1609], ["Si", 0.3333, 0.0, 0.1609], ["Si", 0.1667, 0.1667, 0.1609], ["Si", 0.3333, 0.5, 0.1609], ["Si", 0.5, 0.8333, 0.1609], ["Si", 0.5, 0.3333, 0.1609], ["Si", 0.6667, 0.6667, 0.1609], ["Si", 0.8333, 0.0, 0.1609], ["Si", 0.6667, 0.1667, 0.1609], ["Si", 0.8333, 0.5, 0.1609], ["Si", 0.0, 0.8333, 0.1609], ["Si", 0.0, 0.3333, 0.1609], ["C", 1.0, 0.5, 0.1741], ["C", 0.1667, 0.8333, 0.1741], ["C", 0.0, 0.0, 0.1741], ["C", 0.1667, 0.3333, 0.1741], ["C", 0.3333, 0.6667, 0.1741], ["C", 0.3333, 0.1667, 0.1741], ["C", 0.5, 0.5, 0.1741], ["C", 0.6667, 0.8333, 0.1741], ["C", 0.5, 1.0, 0.1741], ["C", 0.6667, 0.3333, 0.1741], ["C", 0.8333, 0.6667, 0.1741], ["C", 0.8333, 0.1667, 0.1741], ["Si", 1.0, 0.5, 0.2145], ["Si", 0.1667, 0.8333, 0.2145], ["Si", 0.0, 0.0, 0.2145], ["Si", 0.1667, 0.3333, 0.2145], ["Si", 0.3333, 0.6667, 0.2145], ["Si", 0.3333, 0.1667, 0.2145], ["Si", 0.5, 0.5, 0.2145], ["Si", 0.6667, 0.8333, 0.2145], ["Si", 0.5, 1.0, 0.2145], ["Si", 0.6667, 0.3333, 0.2145], ["Si", 0.8333, 0.6667, 0.2145], ["Si", 0.8333, 0.1667, 0.2145], ["C", 0.1667, 0.6667, 0.2279], ["C", 0.3333, 0.0, 0.2279], ["C", 0.1667, 0.1667, 0.2279], ["C", 0.3333, 0.5, 0.2279], ["C", 0.5, 0.8333, 0.2279], ["C", 0.5, 0.3333, 0.2279], ["C", 0.6667, 0.6667, 0.2279], ["C", 0.8333, 0.0, 0.2279], ["C", 0.6667, 0.1667, 0.2279], ["C", 0.8333, 0.5, 0.2279], ["C", 0.0, 0.8333, 0.2279], ["C", 0.0, 0.3333, 0.2279], ["H", 0.1667, 0.6667, 0.2507], ["H", 0.3333, 0.0, 0.2507], ["H", 0.1667, 0.1667, 0.2507], ["H", 0.3333, 0.5, 0.2507], ["H", 0.5, 0.8333, 0.2507], ["H", 0.5, 0.3333, 0.2507], ["H", 0.6667, 0.6667, 0.2507], ["H", 0.8333, 0.0, 0.2507], ["H", 0.6667, 0.1667, 0.2507], ["H", 0.8333, 0.5, 0.2507], ["H", 0.0, 0.8333, 0.2507], ["H", 0.0, 0.3333, 0.2507], ["O", 0.8438, 0.1485, 0.7396], ["O", 0.3974, 0.5395, 0.7664], ["Zr", 0.05, 0.6087, 0.7074], ["O", 0.28, 0.7371, 0.8593], ["O", 0.9033, 0.4395, 0.8994], ["O", 0.6881, 0.554, 0.7818], ["Nb", 0.7208, 0.8649, 0.8867], ["O", 0.6965, 0.7008, 0.9063], ["O", 0.1588, 0.6981, 0.9218], ["O", 0.9695, 0.7361, 0.7312], ["Zr", 0.9814, 0.1498, 0.6435], ["Zr", 0.0958, 0.6061, 0.8851], ["O", 0.7466, 0.8114, 0.729], ["O", 0.8113, 0.1464, 0.9641], ["Nb", 0.127, 0.9333, 0.9375], ["Nb", 0.5145, 0.2592, 0.7085], ["O", 0.9576, 0.8135, 0.8158], ["O", 0.3089, 0.0554, 0.9178], ["O", 0.5197, 0.9985, 0.8267], ["O", 0.9062, 0.435, 0.7359], ["O", 0.8643, 0.2072, 0.8511], ["Zr", 0.3866, 0.7191, 0.763], ["O", 0.0074, 0.5035, 0.9651], ["Nb", 0.8611, 0.2521, 0.7059], ["O", 0.5297, 0.8871, 0.7389], ["O", 0.2444, 0.7124, 0.7331], ["Nb", 0.6502, 0.9894, 0.9401], ["O", 0.5418, 0.3628, 0.916], ["O", 0.8614, 0.1221, 0.6797], ["O", 0.3331, 0.6708, 0.9653], ["Zr", 0.7621, 0.6586, 0.7081], ["O", 0.1711, 0.3766, 0.9641], ["O", 0.185, 0.8412, 0.6193], ["O", 0.6614, 0.852, 0.9655], ["O", 0.8736, 0.9286, 0.8605], ["O", 0.02, 0.4189, 0.6899], ["O", 0.3948, 0.0112, 0.6697], ["O", 0.1608, 0.3207, 0.6197], ["O", 0.6573, 0.8243, 0.6184], ["O", 0.4891, 0.5041, 0.6194], ["Zr", 0.8423, 0.5201, 0.6395], ["O", 0.601, 0.7816, 0.7885], ["O", 0.7754, 0.365, 0.8074], ["O", 0.1721, 0.4824, 0.9049], ["O", 0.1623, 0.2002, 0.6676], ["O", 0.8469, 0.1789, 0.6184], ["Zr", 0.7922, 0.8783, 0.8202], ["O", 0.5744, 0.2305, 0.7661], ["O", 0.2206, 0.0055, 0.7743], ["O", 0.4653, 0.3084, 0.6754], ["O", 0.8805, 0.5873, 0.6814], ["O", 0.9499, 0.5987, 0.8512], ["O", 0.6927, 0.6465, 0.8298], ["Nb", 0.7159, 0.1784, 0.8261], ["Zr", 0.5254, 0.6837, 0.6484], ["O", 0.6209, 0.1444, 0.9194], ["O", 0.9973, 0.5102, 0.619], ["O", 0.6791, 0.3535, 0.6197], ["Nb", 0.3432, 0.8677, 0.6431], ["O", 0.8367, 0.6708, 0.6179], ["O", 0.8245, 0.6617, 0.9651], ["Nb", 0.3269, 0.3256, 0.6483], ["O", 0.9884, 0.0043, 0.6189], ["Nb", 0.172, 0.5395, 0.9425], ["Zr", 0.7394, 0.9467, 0.7561], ["O", 0.9552, 0.6216, 0.7848], ["O", 0.6553, 0.4531, 0.7258], ["O", 0.4051, 0.0663, 0.7233], ["O", 0.6104, 0.8372, 0.8524], ["O", 0.41, 0.3311, 0.7978], ["Nb", 0.3842, 0.1951, 0.7689], ["O", 0.6461, 0.3409, 0.9644], ["O", 0.6699, 0.6714, 0.6737], ["O", 0.4156, 0.5993, 0.8254], ["O", 0.6456, 0.2277, 0.8597], ["O", 0.5051, 0.0114, 0.9648], ["O", 0.3369, 0.1953, 0.6188], ["O", 0.8032, 0.0542, 0.907], ["Zr", 0.019, 0.8342, 0.7711], ["O", 0.3732, 0.2804, 0.7365], ["O", 0.3493, 0.6939, 0.6204], ["O", 0.1631, 0.8342, 0.9672], ["Nb", 0.4852, 0.195, 0.9356], ["O", 0.6811, 0.2408, 0.6984], ["O", 0.8996, 0.9284, 0.7774], ["Zr", 0.3889, 0.8844, 0.7047], ["Nb", 0.4202, 0.7924, 0.8323], ["O", 0.4706, 0.8177, 0.6712], ["O", 0.0015, 0.8326, 0.9116], ["Nb", 0.8512, 0.608, 0.8207], ["O", 0.5141, 0.521, 0.9651], ["O", 0.488, 0.9928, 0.6175], ["O", 0.7707, 0.0527, 0.8037], ["O", 0.3147, 0.7607, 0.7977], ["O", 0.5546, 0.8494, 0.9124], ["O", 0.0268, 0.9981, 0.9636], ["O", 0.3596, 0.4951, 0.6653], ["Nb", 0.5096, 0.547, 0.7982], ["Zr", 0.767, 0.4309, 0.7644], ["O", 0.3469, 0.1691, 0.9663], ["Zr", 0.6646, 0.5559, 0.9374], ["Zr", 0.7868, 0.2408, 0.8885], ["O", 0.2011, 0.7507, 0.68]]}, "structure_after_r2scan": {"lattice_angstrom": [[9.228, 5.328, 0.0], [-9.228, 5.328, 0.0], [0.0, 0.0, 46.959]], "sites_fractional": [["Si", 0.9988, 0.5024, 0.5842], ["Si", 0.1694, 0.8357, 0.5842], ["Si", 0.9994, 0.0027, 0.5839], ["Si", 0.1675, 0.3342, 0.5843], ["Si", 0.3353, 0.6704, 0.5846], ["Si", 0.3343, 0.1715, 0.5836], ["Si", 0.5007, 0.5014, 0.5834], ["Si", 0.6665, 0.8335, 0.5838], ["Si", 0.5006, 0.0012, 0.5833], ["Si", 0.6657, 0.3357, 0.5837], ["Si", 0.8339, 0.6709, 0.5822], ["Si", 0.8346, 0.1693, 0.5841], ["C", 0.1675, 0.6682, 0.5711], ["C", 0.3342, 0.0032, 0.5709], ["C", 0.1665, 0.1684, 0.5702], ["C", 0.3333, 0.5024, 0.5713], ["C", 0.5006, 0.8351, 0.5703], ["C", 0.5007, 0.3357, 0.57], ["C", 0.6663, 0.6678, 0.5698], ["C", 0.8324, 0.0012, 0.5705], ["C", 0.667, 0.1685, 0.5712], ["C", 0.8332, 0.502, 0.5698], ["C", 0.0033, 0.8373, 0.5709], ["C", 0.0017, 0.3366, 0.571], ["Si", 0.1668, 0.6667, 0.5304], ["Si", 0.3332, 0.0005, 0.5303], ["Si", 0.1664, 0.1669, 0.5302], ["Si", 0.3329, 0.5004, 0.5304], ["Si", 0.5, 0.8335, 0.5301], ["Si", 0.5003, 0.3339, 0.53], ["Si", 0.6663, 0.6665, 0.5299], ["Si", 0.8329, 0.0001, 0.5303], ["Si", 0.6667, 0.1668, 0.5304], ["Si", 0.8331, 0.4999, 0.5299], ["Si", 0.0011, 0.8343, 0.5302], ["Si", 0.0005, 0.3339, 0.5305], ["C", 0.1667, 0.5, 0.5167], ["C", 0.3333, 0.8333, 0.5167], ["C", 0.1667, 1.0, 0.5167], ["C", 0.3333, 0.3333, 0.5167], ["C", 0.5, 0.6667, 0.5167], ["C", 0.5, 0.1667, 0.5167], ["C", 0.6667, 0.5, 0.5167], ["C", 0.8333, 0.8333, 0.5167], ["C", 0.6667, 1.0, 0.5167], ["C", 0.8333, 0.3333, 0.5167], ["C", 0.0, 0.6667, 0.5167], ["C", 0.0, 0.1667, 0.5167], ["Si", 0.1667, 0.5, 0.4763], ["Si", 0.3333, 0.8333, 0.4763], ["Si", 0.1667, 1.0, 0.4763], ["Si", 0.3333, 0.3333, 0.4763], ["Si", 0.5, 0.6667, 0.4763], ["Si", 0.5, 0.1667, 0.4763], ["Si", 0.6667, 0.5, 0.4763], ["Si", 0.8333, 0.8333, 0.4763], ["Si", 0.6667, 1.0, 0.4763], ["Si", 0.8333, 0.3333, 0.4763], ["Si", 0.0, 0.6667, 0.4763], ["Si", 0.0, 0.1667, 0.4763], ["C", 0.1667, 0.6667, 0.4629], ["C", 0.3333, 0.0, 0.4629], ["C", 0.1667, 0.1667, 0.4629], ["C", 0.3333, 0.5, 0.4629], ["C", 0.5, 0.8333, 0.4629], ["C", 0.5, 0.3333, 0.4629], ["C", 0.6667, 0.6667, 0.4629], ["C", 0.8333, 0.0, 0.4629], ["C", 0.6667, 0.1667, 0.4629], ["C", 0.8333, 0.5, 0.4629], ["C", 0.0, 0.8333, 0.4629], ["C", 0.0, 0.3333, 0.4629], ["Si", 0.1667, 0.6667, 0.4227], ["Si", 0.3333, 0.0, 0.4227], ["Si", 0.1667, 0.1667, 0.4227], ["Si", 0.3333, 0.5, 0.4227], ["Si", 0.5, 0.8333, 0.4227], ["Si", 0.5, 0.3333, 0.4227], ["Si", 0.6667, 0.6667, 0.4227], ["Si", 0.8333, 0.0, 0.4227], ["Si", 0.6667, 0.1667, 0.4227], ["Si", 0.8333, 0.5, 0.4227], ["Si", 0.0, 0.8333, 0.4227], ["Si", 0.0, 0.3333, 0.4227], ["C", 1.0, 0.5, 0.4094], ["C", 0.1667, 0.8333, 0.4094], ["C", 0.0, 0.0, 0.4094], ["C", 0.1667, 0.3333, 0.4094], ["C", 0.3333, 0.6667, 0.4094], ["C", 0.3333, 0.1667, 0.4094], ["C", 0.5, 0.5, 0.4094], ["C", 0.6667, 0.8333, 0.4094], ["C", 0.5, 1.0, 0.4094], ["C", 0.6667, 0.3333, 0.4094], ["C", 0.8333, 0.6667, 0.4094], ["C", 0.8333, 0.1667, 0.4094], ["Si", 1.0, 0.5, 0.3691], ["Si", 0.1667, 0.8333, 0.3691], ["Si", 0.0, 0.0, 0.3691], ["Si", 0.1667, 0.3333, 0.3691], ["Si", 0.3333, 0.6667, 0.3691], ["Si", 0.3333, 0.1667, 0.3691], ["Si", 0.5, 0.5, 0.3691], ["Si", 0.6667, 0.8333, 0.3691], ["Si", 0.5, 1.0, 0.3691], ["Si", 0.6667, 0.3333, 0.3691], ["Si", 0.8333, 0.6667, 0.3691], ["Si", 0.8333, 0.1667, 0.3691], ["C", 0.1667, 0.6667, 0.3557], ["C", 0.3333, 0.0, 0.3557], ["C", 0.1667, 0.1667, 0.3557], ["C", 0.3333, 0.5, 0.3557], ["C", 0.5, 0.8333, 0.3557], ["C", 0.5, 0.3333, 0.3557], ["C", 0.6667, 0.6667, 0.3557], ["C", 0.8333, 0.0, 0.3557], ["C", 0.6667, 0.1667, 0.3557], ["C", 0.8333, 0.5, 0.3557], ["C", 0.0, 0.8333, 0.3557], ["C", 0.0, 0.3333, 0.3557], ["H", 0.1667, 0.6667, 0.3329], ["H", 0.3333, 0.0, 0.3329], ["H", 0.1667, 0.1667, 0.3329], ["H", 0.3333, 0.5, 0.3329], ["H", 0.5, 0.8333, 0.3329], ["H", 0.5, 0.3333, 0.3329], ["H", 0.6667, 0.6667, 0.3329], ["H", 0.8333, 0.0, 0.3329], ["H", 0.6667, 0.1667, 0.3329], ["H", 0.8333, 0.5, 0.3329], ["H", 0.0, 0.8333, 0.3329], ["H", 0.0, 0.3333, 0.3329], ["Si", 0.9971, 0.4951, 0.9999], ["Si", 0.1636, 0.8295, 0.0005], ["Si", 0.003, 0.0002, 0.9996], ["Si", 0.1655, 0.3352, 0.9993], ["Si", 0.3328, 0.6658, 0.0003], ["Si", 0.3342, 0.1654, 0.0003], ["Si", 0.4988, 0.4997, 0.0003], ["Si", 0.6663, 0.8311, 0.001], ["Si", 0.4991, 0.9981, 0.9997], ["Si", 0.6635, 0.3315, 0.9995], ["Si", 0.8319, 0.664, 0.0], ["Si", 0.8294, 0.1595, 0.9979], ["C", 0.1648, 0.6638, 0.0132], ["C", 0.3323, 0.9971, 0.0131], ["C", 0.1681, 0.1685, 0.0125], ["C", 0.3329, 0.4998, 0.0133], ["C", 0.4991, 0.8325, 0.0132], ["C", 0.4989, 0.3327, 0.0135], ["C", 0.666, 0.6653, 0.0136], ["C", 0.8347, 0.998, 0.0128], ["C", 0.6657, 0.1654, 0.0123], ["C", 0.8317, 0.497, 0.0129], ["C", 0.9984, 0.8316, 0.0133], ["C", 0.9955, 0.3277, 0.0126], ["Si", 0.1662, 0.6661, 0.0535], ["Si", 0.3334, 0.9993, 0.0535], ["Si", 0.167, 0.1674, 0.0532], ["Si", 0.3332, 0.4998, 0.0535], ["Si", 0.4995, 0.8332, 0.0536], ["Si", 0.4997, 0.3332, 0.0536], ["Si", 0.6666, 0.6665, 0.0537], ["Si", 0.834, 1.0, 0.0533], ["Si", 0.6668, 0.1667, 0.0531], ["Si", 0.833, 0.4991, 0.0533], ["Si", 0.9993, 0.8329, 0.0535], ["Si", 0.9986, 0.3316, 0.0531], ["C", 0.1667, 0.5, 0.0669], ["C", 0.3333, 0.8333, 0.0669], ["C", 0.1667, 1.0, 0.0669], ["C", 0.3333, 0.3333, 0.0669], ["C", 0.5, 0.6667, 0.0669], ["C", 0.5, 0.1667, 0.0669], ["C", 0.6667, 0.5, 0.0669], ["C", 0.8333, 0.8333, 0.0669], ["C", 0.6667, 1.0, 0.0669], ["C", 0.8333, 0.3333, 0.0669], ["C", 0.0, 0.6667, 0.0669], ["C", 0.0, 0.1667, 0.0669], ["Si", 0.1667, 0.5, 0.1072], ["Si", 0.3333, 0.8333, 0.1072], ["Si", 0.1667, 1.0, 0.1072], ["Si", 0.3333, 0.3333, 0.1072], ["Si", 0.5, 0.6667, 0.1072], ["Si", 0.5, 0.1667, 0.1072], ["Si", 0.6667, 0.5, 0.1072], ["Si", 0.8333, 0.8333, 0.1072], ["Si", 0.6667, 1.0, 0.1072], ["Si", 0.8333, 0.3333, 0.1072], ["Si", 0.0, 0.6667, 0.1072], ["Si", 0.0, 0.1667, 0.1072], ["C", 0.1667, 0.6667, 0.1207], ["C", 0.3333, 0.0, 0.1207], ["C", 0.1667, 0.1667, 0.1207], ["C", 0.3333, 0.5, 0.1207], ["C", 0.5, 0.8333, 0.1207], ["C", 0.5, 0.3333, 0.1207], ["C", 0.6667, 0.6667, 0.1207], ["C", 0.8333, 0.0, 0.1207], ["C", 0.6667, 0.1667, 0.1207], ["C", 0.8333, 0.5, 0.1207], ["C", 0.0, 0.8333, 0.1207], ["C", 0.0, 0.3333, 0.1207], ["Si", 0.1667, 0.6667, 0.1609], ["Si", 0.3333, 0.0, 0.1609], ["Si", 0.1667, 0.1667, 0.1609], ["Si", 0.3333, 0.5, 0.1609], ["Si", 0.5, 0.8333, 0.1609], ["Si", 0.5, 0.3333, 0.1609], ["Si", 0.6667, 0.6667, 0.1609], ["Si", 0.8333, 0.0, 0.1609], ["Si", 0.6667, 0.1667, 0.1609], ["Si", 0.8333, 0.5, 0.1609], ["Si", 0.0, 0.8333, 0.1609], ["Si", 0.0, 0.3333, 0.1609], ["C", 1.0, 0.5, 0.1741], ["C", 0.1667, 0.8333, 0.1741], ["C", 0.0, 0.0, 0.1741], ["C", 0.1667, 0.3333, 0.1741], ["C", 0.3333, 0.6667, 0.1741], ["C", 0.3333, 0.1667, 0.1741], ["C", 0.5, 0.5, 0.1741], ["C", 0.6667, 0.8333, 0.1741], ["C", 0.5, 1.0, 0.1741], ["C", 0.6667, 0.3333, 0.1741], ["C", 0.8333, 0.6667, 0.1741], ["C", 0.8333, 0.1667, 0.1741], ["Si", 1.0, 0.5, 0.2145], ["Si", 0.1667, 0.8333, 0.2145], ["Si", 0.0, 0.0, 0.2145], ["Si", 0.1667, 0.3333, 0.2145], ["Si", 0.3333, 0.6667, 0.2145], ["Si", 0.3333, 0.1667, 0.2145], ["Si", 0.5, 0.5, 0.2145], ["Si", 0.6667, 0.8333, 0.2145], ["Si", 0.5, 1.0, 0.2145], ["Si", 0.6667, 0.3333, 0.2145], ["Si", 0.8333, 0.6667, 0.2145], ["Si", 0.8333, 0.1667, 0.2145], ["C", 0.1667, 0.6667, 0.2279], ["C", 0.3333, 0.0, 0.2279], ["C", 0.1667, 0.1667, 0.2279], ["C", 0.3333, 0.5, 0.2279], ["C", 0.5, 0.8333, 0.2279], ["C", 0.5, 0.3333, 0.2279], ["C", 0.6667, 0.6667, 0.2279], ["C", 0.8333, 0.0, 0.2279], ["C", 0.6667, 0.1667, 0.2279], ["C", 0.8333, 0.5, 0.2279], ["C", 0.0, 0.8333, 0.2279], ["C", 0.0, 0.3333, 0.2279], ["H", 0.1667, 0.6667, 0.2507], ["H", 0.3333, 0.0, 0.2507], ["H", 0.1667, 0.1667, 0.2507], ["H", 0.3333, 0.5, 0.2507], ["H", 0.5, 0.8333, 0.2507], ["H", 0.5, 0.3333, 0.2507], ["H", 0.6667, 0.6667, 0.2507], ["H", 0.8333, 0.0, 0.2507], ["H", 0.6667, 0.1667, 0.2507], ["H", 0.8333, 0.5, 0.2507], ["H", 0.0, 0.8333, 0.2507], ["H", 0.0, 0.3333, 0.2507], ["O", 0.8314, 0.0716, 0.737], ["O", 0.3907, 0.4574, 0.7633], ["Zr", 0.0466, 0.5376, 0.7032], ["O", 0.2821, 0.6616, 0.8563], ["O", 0.9125, 0.3664, 0.8937], ["O", 0.6765, 0.481, 0.776], ["Nb", 0.726, 0.8211, 0.8861], ["O", 0.6982, 0.6613, 0.9058], ["O", 0.1252, 0.6461, 0.9176], ["O", 0.9508, 0.6537, 0.7303], ["Zr", 0.985, 0.1526, 0.6437], ["Zr", 0.1001, 0.5458, 0.8826], ["O", 0.725, 0.7301, 0.7285], ["O", 0.8071, 0.1289, 0.9633], ["Nb", 0.1286, 0.9487, 0.9391], ["Nb", 0.488, 0.1733, 0.7015], ["O", 0.9418, 0.7278, 0.8134], ["O", 0.3116, 0.0424, 0.9173], ["O", 0.5108, 0.9137, 0.8227], ["O", 0.9011, 0.3623, 0.732], ["O", 0.839, 0.1211, 0.8471], ["Zr", 0.3749, 0.6343, 0.7607], ["O", 0.0035, 0.4907, 0.965], ["Nb", 0.8458, 0.1822, 0.7047], ["O", 0.5179, 0.8107, 0.7386], ["O", 0.2362, 0.6327, 0.73], ["Nb", 0.6523, 0.9663, 0.9393], ["O", 0.5442, 0.3349, 0.9156], ["O", 0.851, 0.0586, 0.6777], ["O", 0.327, 0.6622, 0.9648], ["Zr", 0.7494, 0.584, 0.7077], ["O", 0.1679, 0.3611, 0.9647], ["O", 0.1916, 0.8366, 0.6198], ["O", 0.6577, 0.8351, 0.9659], ["O", 0.8666, 0.8644, 0.8575], ["O", 0.0045, 0.3458, 0.6844], ["O", 0.3931, 0.9891, 0.6745], ["O", 0.1693, 0.3241, 0.6199], ["O", 0.6569, 0.8165, 0.6183], ["O", 0.4928, 0.4994, 0.6187], ["Zr", 0.8243, 0.5157, 0.6388], ["O", 0.5852, 0.7015, 0.788], ["O", 0.7688, 0.299, 0.8048], ["O", 0.1927, 0.4562, 0.9074], ["O", 0.168, 0.1918, 0.667], ["O", 0.8473, 0.1758, 0.6187], ["Zr", 0.781, 0.7932, 0.8184], ["O", 0.5736, 0.1511, 0.7669], ["O", 0.2091, 0.9251, 0.7718], ["O", 0.4621, 0.2748, 0.673], ["O", 0.8805, 0.5315, 0.6806], ["O", 0.9479, 0.5261, 0.8485], ["O", 0.6801, 0.5543, 0.8266], ["Nb", 0.6972, 0.0994, 0.8215], ["Zr", 0.5513, 0.6702, 0.6489], ["O", 0.6174, 0.1141, 0.917], ["O", 0.985, 0.5081, 0.6191], ["O", 0.6704, 0.3468, 0.6187], ["Nb", 0.3437, 0.8483, 0.6429], ["O", 0.8358, 0.6748, 0.6171], ["O", 0.82, 0.6508, 0.9653], ["Nb", 0.3306, 0.3159, 0.6478], ["O", 0.9945, 0.0109, 0.6186], ["Nb", 0.1697, 0.5203, 0.943], ["Zr", 0.7272, 0.8747, 0.7559], ["O", 0.9431, 0.5394, 0.7821], ["O", 0.6435, 0.3711, 0.7214], ["O", 0.3965, 0.9912, 0.7268], ["O", 0.6029, 0.7586, 0.852], ["O", 0.4024, 0.2467, 0.793], ["Nb", 0.3785, 0.1056, 0.7639], ["O", 0.6463, 0.3318, 0.9642], ["O", 0.6881, 0.6186, 0.6696], ["O", 0.4062, 0.5105, 0.823], ["O", 0.6272, 0.1551, 0.8536], ["O", 0.5062, 0.0004, 0.9638], ["O", 0.3378, 0.1896, 0.6181], ["O", 0.8061, 0.018, 0.9055], ["Zr", 0.0058, 0.7532, 0.7699], ["O", 0.3679, 0.201, 0.7321], ["O", 0.346, 0.6883, 0.6202], ["O", 0.1546, 0.8279, 0.9654], ["Nb", 0.4863, 0.169, 0.9356], ["O", 0.6622, 0.1589, 0.6976], ["O", 0.8852, 0.8466, 0.7756], ["Zr", 0.3835, 0.8209, 0.7054], ["Nb", 0.419, 0.7081, 0.8292], ["O", 0.4836, 0.8006, 0.67], ["O", 0.9982, 0.8583, 0.9135], ["Nb", 0.8396, 0.5175, 0.8185], ["O", 0.5073, 0.505, 0.9652], ["O", 0.4857, 0.986, 0.6187], ["O", 0.7593, 0.9736, 0.7996], ["O", 0.3017, 0.6703, 0.7956], ["O", 0.5628, 0.8232, 0.9115], ["O", 0.0229, 0.0039, 0.9647], ["O", 0.3783, 0.4894, 0.6664], ["Nb", 0.4968, 0.4563, 0.7953], ["Zr", 0.7547, 0.3566, 0.7603], ["O", 0.3412, 0.1551, 0.9653], ["Zr", 0.6585, 0.5236, 0.9398], ["Zr", 0.7714, 0.1761, 0.8838], ["O", 0.2025, 0.7078, 0.6788]]}, "definitions": "The barrier for holes is the channel's valence edge less the insulator's, and that for electrons is the insulator's conduction edge less the channel's. By our own rule, the glass's valence edge passes over one filled level for every 20 anions, which in oxides usually puts it 0.2 to 0.7 eV under the highest, and with nitrogen can put it further. Its conduction edge passes over up to as many empty levels that are spread over fewer than ten atoms.", "run_times": ["r²SCAN and HSE06 on the channel's crystal (8 atoms): 8 s on 16 vCPUs (Intel Xeon).", "melt, quench and vibrations of the glass with PET-MAD, 6 runs (104 atoms): 1,375 to 3,407 s each on 4 vCPUs (AMD EPYC).", "r²SCAN relaxation of the glass in the DFT code, 6 runs (104 atoms): 131 to 710 s each on 16 vCPUs (AMD EPYC, Intel Xeon).", "levels of the glass in the DFT code, once with HSE06 and twice with dielectric-dependent PBE0, 6 runs (104 atoms): 234 to 483 s each on 16 vCPUs (AMD EPYC, Intel Xeon).", "melt and quench of the insulator on the channel with PET-MAD, 10 runs (271 atoms): 832 to 1,560 s each on 16 vCPUs (AMD EPYC, Intel Xeon).", "r²SCAN relaxation of the stack in the DFT code, 10 runs (367 atoms): 268 to 632 s each on 16 vCPUs (AMD EPYC, Intel Xeon)."]}